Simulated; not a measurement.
{"formula": "KAuI2", "space_group": "R-3m", "property": "electric field gradients and quadrupole couplings", "method": {"name": "r²SCAN+rVV10", "program": "dft", "known_error": "These runs use's own PAW data, which differ from the ground state's."}, "notes": ["The gradients are for atoms at rest. Vzz is the tensor's principal value of largest size. A coupling is the size of eQVzz/h, for the isotope's tabulated quadrupole moment Q (Stone, IAEA, INDC(NDS)-0833, 2021).", "Spin–orbit coupling is left out, which can move the gradients at and beside Au and I. In our tests it moved some heavy elements' by next to nothing, and Bi's in Bi₂Se₃ by over half.", "The remaining notes are on the crystal's structure and ground state.", "In our tests on compounds of Rh, Ir, Pd, Pt or Au with oxygen or a halogen, the gap in r²SCAN+rVV10 was typically 30 to 50% narrower than HSE06's, which may itself be too wide.", "With spin–orbit coupling a gap in r²SCAN+rVV10 is usually too narrow, so it needn't be nearer the real one than the gap without."], "values": {"sites": {"K": {"Vzz_1e21_V_per_m2": 0.45, "asymmetry": 0.0, "isotope": "39K", "quadrupole_coupling_size_MHz": 0.654, "highest_NQR_line_MHz": 0.327}, "Au": {"Vzz_1e21_V_per_m2": -38.2, "asymmetry": 0.0, "Vzz_axis": "along c (towards a neighbouring I)", "isotope": "197Au", "quadrupole_coupling_size_MHz": 505, "highest_NQR_line_MHz": 252}, "I": {"Vzz_1e21_V_per_m2": 47.8, "asymmetry": 0.0, "isotope": "127I", "quadrupole_coupling_size_MHz": 795, "highest_NQR_line_MHz": 238}}}, "structure": {"cell": {"a": 5.335, "c": 25.043}, "sites": [["K", "3a", 0, 0, 0], ["Au", "3b", 0, 0, 0.5], ["I", "6c", 0, 0, 0.3982]], "relaxed_in": "r²SCAN+rVV10", "starting_structure": "a calculated one from the Alexandria database"}, "ground_state": {"method": "r²SCAN+rVV10", "program": "dft", "energy_above_hull_meV_per_atom": 158, "magnetic_order": "none"}, "notes_on_the_results": {"notes": ["By Löwdin's projections in the DFT code, Au's d orbitals hold 9.81 electrons, and dxy + dx²−y² − (dxz + dyz)/2 − dz² is +0.18, with z along the axis of Vzz. These counts move charge from anions to cations, so they compare only between sites with like neighbours, and to about 0.03 electron. A positive imbalance makes Vzz more positive, but uneven p orbitals, which aren't counted, often outweigh it.", "The gradient at Au is less sure than the known error says. Those of linear gold(I) were 11 to 38% too small, and those of square-planar gold(III) up to 1.9 mm/s off, most of all where the measured one is near zero."]}, "run_times": {"this_property": ["r²SCAN+rVV10 single point with electric field gradients (4 atoms, 196 k-points): 10 s on 4 vCPUs (Intel Xeon).", "r²SCAN+rVV10 single point (4 atoms, 196 k-points): 8 s on 4 vCPUs (Intel Xeon).", "Together these used 72 vCPU-seconds."]}}